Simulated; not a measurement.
{"formula": "TlNpCl6", "space_group": "P-31c", "property": "magnetic ground state among collinear orders", "method": {"name": "r²SCAN+U (U = 1 eV on Np)", "program": "dft", "known_error": "Our tests don't give its error for the magnetic order of a compound of Np or Pu, and it can choose the wrong order, or give one to a crystal that really has none."}, "notes": ["The moments are spins alone, and a site's is that within a sphere whose radius is about 0.4 of its atom's shortest bond.", "The values with spin–orbit coupling rest on a further run, with no atom moved and the spins started along c. All the others leave it out. A small change in an actinide's spin doesn't show that the coupling matters little.", "The moments on neptunium are the spins alone, without the orbital moment, which opposes the spin and is usually as large or larger. The real moments on neptunium, and their order, may be quite different, or they may vanish.", "With spin–orbit coupling a gap in r²SCAN+U is usually too narrow, so it needn't be nearer the real one than the gap without."], "caution": "Some of these results are doubtful; see the notes after them.", "structure": {"cell": {"a": 6.845, "c": 12.964}, "sites": [["Tl", "2c", "1/3", "2/3", 0.25], ["Np", "2b", 0, 0, 0], ["Cl", "12i", 0.0545, 0.3233, 0.6139]], "relaxed_in": "r²SCAN+U (U = 1 eV on Np)", "starting_structure": "a calculated one from the Alexandria database"}, "values": {"magnetic_order": "ferromagnetic", "kind_of_order_is_decided_in_this_method": false, "net_moment_μB_per_formula_unit": 2.0, "magnetisation_T": 0.089, "site_moments_μB": {"Np": 2.24, "Cl": -0.07}, "with_spin_orbit": {"sizes_of_spin_moments_μB": {"Np": 2.07}, "net_spin_moment_μB_per_formula_unit": 1.9}, "without_it_on_the_same_k_points": {"sizes_of_spin_moments_μB": {"Np": 2.24}, "net_spin_moment_μB_per_formula_unit": 2.0}, "list_of_orders": [{"order": "parallel spins", "energy_meV_per_magnetic_atom": 0}, {"order": "spins opposed in half of the Np–Np pairs at 6.48 Å and none at 6.85 Å", "energy_meV_per_magnetic_atom": 0.1}, {"order": "spins opposed in all of the Np–Np pairs at 6.48 Å and none at 6.85 Å", "energy_meV_per_magnetic_atom": 0.3}, {"order": "spins opposed in all of the Np–Np pairs at 6.48 Å and 2/3 at 6.85 Å", "energy_meV_per_magnetic_atom": 0.4}]}, "ground_state": {"method": "r²SCAN+U", "program": "dft", "energy_above_hull_meV_per_atom": 77}, "notes_on_the_results": {"notes": ["By their coarse meshes of k-points, the list's energies can be several meV off.", "The lowest orders that were compared lie within 1 meV per magnetic atom of each other, so in this method the crystal would order only below about 10 K, if at all, unless other pairs of spins couple more strongly.", "The magnetic order is undecided, since the lowest states are too close to rank with confidence. One of them has opposed spins and no net moment, and the values are for another.", "This is the lowest state found from seven collinear starts. The list's distances and energies, per Np, are from rougher runs with fewer k-points, on the structure relaxed from parallel spins. With the full k-points, and relaxed only where that promised a gain, the best other state of short period (spins opposed in all of the pairs at 6.48 Å and none at 6.85 Å) lies 0.3 meV per Np higher. An order that turns over less often, as with two layers up and two down, or unevenly, as with one spin in four, lies closer to parallel spins, at +0.2 meV per Np with the full k-points, but isn't counted as the best other state. The gap depends on the order: in r²SCAN+U and on the same k-points, another state, with opposed spins and no net moment, has a gap that is 0.09 eV wider. In the rougher runs, an opposed order at +0.3 meV per Np has a gap in r²SCAN+U that is 0.18 eV wider than parallel spins'. The list leaves out further states, from +0.5 up.", "The electrons with a U may settle in several states, and this is the lowest that a search found in this cell."]}}